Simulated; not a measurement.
{"formula": "Ba6NiAg3", "space_group": "P2_1/c", "property": "relaxed structure and formation energy", "method": {"name": "r²SCAN", "program": "dft", "known_error": "On alloys and other crystals with few anions or none in our tests, it missed measured formation enthalpies by 0.05 eV per atom and volumes by 1.5% on average. Its competing phases and elements may have used any of our builds. Put on one zero, their energies agreed within 0.13 meV per atom in nine of ten, but about one magnetic run in fifty ended in another state."}, "notes": ["A learned potential took the relaxation's first steps, and DFT finished it. No distortion of lower symmetry was looked for, except any that an order of spins or orbitals brings, so the crystal may be unstable against one.", "The hull is built from a list of measured and predicted phases of these elements, in the same method. Most of those were relaxed by a learned potential and then loosely by DFT, which in a few left the potential's cell as it was.", "In our tests the cohesive energies of 22 transition metals missed by 0.4 eV per atom on average, and a compound carries its elements' errors in proportion.", "The states at the Fermi level are averaged over about 0.1 eV.", "A label such as Ba1 counts that element's sites, in the structure's order.", "The formation energy is relative to bcc Ba, ferromagnetic fcc Ni and fcc Ag.", "Our list of phases has no other structure of this formula, so none was compared."], "values": {"formation_energy_eV_per_atom": -0.098, "energy_above_hull_meV_per_atom": 65, "cohesive_energy_eV_per_atom": 2.65, "band_gap_eV": 0.0, "states_at_fermi_level_per_eV_per_atom": 0.69, "unenhanced_sommerfeld_coefficient_mJ_per_K2_per_mol_of_atoms": 1.63, "density_g_per_cm3": 4.79, "volume_Å3_per_atom": 41.85, "magnetic_order": "none", "dimensions_of_bonding": 3, "is_polar": false, "nearest_neighbours_Å": {"Ba–Ni": 3.03, "Ba–Ag": 3.28}, "neighbours": {"Ba1": "1 Ni at 3.07 Å and 3 Ag (1 at 3.34, 1 at 3.44 and 1 at 3.51 Å)", "Ba2": "1 Ni at 3.15 Å, 4 Ag (3 at 3.28 to 3.58 and 1 at 4.32 Å) and 5 Ba at 4.32 to 4.42 Å", "Ba3": "1 Ni at 3.03 Å and 4 Ag (3 at 3.36 to 3.60 and 1 at 4.12 Å)", "Ni": "6 Ba (2 at 3.03, 2 at 3.07 and 2 at 3.15 Å) [octahedron]", "Ag1": "6 Ba (2 at 3.28, 2 at 3.34 and 2 at 3.36 Å) [octahedron, angles 87 to 93°]", "Ag2": "8 Ba (6 at 3.44 to 3.60 and 2 at 4.12 to 4.32 Å)"}, "energy_above_that_mixture_meV_per_atom": 65}, "structure": {"cell": {"a": 8.016, "b": 8.826, "c": 14.12, "beta": 123.09}, "sites": [["Ba", "4e", 0.0946, 0.043, 0.2402], ["Ba", "4e", 0.2344, 0.6909, 0.0713], ["Ba", "4e", 0.3771, 0.1695, 0.0646], ["Ni", "2a", 0, 0, 0], ["Ag", "2d", 0.5, 0, 0.5], ["Ag", "4e", 0.3047, 0.1111, 0.7547]], "relaxed_in": "r²SCAN", "before_relaxation": {"source": "a calculated one from the Alexandria database", "space_group": "P2_1/c", "cell": {"a": 8.046, "b": 8.942, "c": 14.19, "beta": 122.81}, "sites": [["Ba", "4e", 0.0923, 0.0434, 0.2411], ["Ba", "4e", 0.23, 0.6915, 0.0706], ["Ba", "4e", 0.3803, 0.1695, 0.064], ["Ni", "2a", 0, 0, 0], ["Ag", "2d", 0.5, 0, 0.5], ["Ag", "4e", 0.3078, 0.1126, 0.7551]]}}, "notes_on_the_results": {"notes": ["No lower state came from starting with parallel spins. The relaxation ended with a net 0.60 μB in its cell of 20 atoms, which counts as only a trace, so the final run had no spin."]}, "run_times": {"relaxation_and_ground_state": ["The learned potential PET-OMat, first guess at the structure, which DFT may not use (20 atoms): 5 s on 4 vCPUs (AMD EPYC).", "r²SCAN single point (20 atoms, 12 k-points, spin-polarised): 1.7 min on 4 vCPUs (Intel Xeon).", "r²SCAN single point, 3 runs (20 atoms, 48 k-points, light settings): from 11 s to 32 s (spin-polarised) on 16 vCPUs (Intel Xeon), summing to 68 s.", "r²SCAN relaxation, 2 runs (20 atoms): 52 s (120 k-points, 2 steps) and 3.0 min (60 k-points, spin-polarised, 6 steps) on 16 vCPUs (Intel Xeon).", "r²SCAN single point with band energies (20 atoms, 60 k-points, bands at 102 k-points): 44 s on 16 vCPUs (Intel Xeon).", "Together these used 99 vCPU-minutes."]}}